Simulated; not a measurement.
{"formula": "GeAsSe", "space_group": "C2/m", "property": "point defect", "of": {"defect": "I on Se's site"}, "method": {"name": "DD-RSH-CAM supercell at one k-point, with the atoms held where r²SCAN+rVV10 left them after a search in PBEsol, and corrected for its size", "program": "VASP 6.6.1, with our DFT code for the band gap and the permittivities, our DFT code for the step to the valence-band top, and pydefect 0.10.1 for the correction", "known_error": "Seventeen donors' levels were 0.19 eV from measured ones on average, but the six deeper than 0.1 eV were 0.4 off and the worst 1.7. Any check of this hybrid's levels against measurement, here or in the notes, used r²SCAN's step from the supercell's highest filled level to the valence-band top. None was repeated with the hybrid's own step, which is used here. That step is calculated in our DFT code, and is taken to be the same in VASP."}, "notes": ["Charges from +1 to −1 were calculated, in a supercell of 48 atoms whose images lie 10.2 Å apart. There, at one mean-value k-point, away from Γ, VASP relaxed eight defect structures with PBEsol, and then, with r²SCAN+rVV10, the best at each charge that the defect held. A relaxation stops, often at its first step in the second functional, once it is predicted to gain under 4 meV more in the first or 8 meV in the second, and that gain is counted. One that runs out of steps may have up to 50 meV left. The size correction (after Kumagai and Oba) uses a static permittivity of 8.3 to 14.9 by axis.", "Only the nearest neighbours are listed, so longer bonds may be left out."], "caution": "Some of these results are doubtful; see the notes after them.", "values": {"host_band_gap_eV": 1.15, "stable_charges": [1, 0, -1], "transition_levels": [{"charges": "+1/0", "above_valence_band_eV": 0.8, "below_conduction_band_eV": 0.35}, {"charges": "0/-1", "above_valence_band_eV": 1.09, "below_conduction_band_eV": 0.06}]}, "structure": {"cell": {"a": 11.511, "b": 3.84, "c": 6.773, "beta": 93.78}, "sites": [["Ge", "4i", 0.0514, 0, 0.2916], ["As", "4i", 0.4003, 0, 0.9192], ["Se", "4i", 0.1454, 0, 0.6151]], "relaxed_in": "r²SCAN+rVV10", "starting_structure": "a calculated one from the Alexandria database"}, "ground_state": {"method": "r²SCAN+rVV10", "program": "our DFT code", "energy_above_hull_meV_per_atom": 59, "magnetic_order": "none"}, "notes_on_the_results": {"notes": ["VASP then ran DD-RSH-CAM on three of the defect's structures and on the perfect cell, with the atoms held. Those are the states that were stable in r²SCAN or might become so, and the hybrid hasn't tested any other charge. The valence-band top is the perfect cell's highest level, moved by DD-RSH-CAM's own step from its k-point to the true top, and the gap of 1.2 eV is DD-RSH-CAM's by our DFT code. The step from the perfect cell's highest filled level to the valence-band top is 0.10 eV, by two DD-RSH-CAM runs in our DFT code on r²SCAN+rVV10's structures: the perfect supercell at its one k-point, and the crystal's own cell on a k-mesh. Having only one k-point shifts that level, usually downwards through the exact exchange, and counting the step from it cancels that error. DD-RSH-CAM's share of exact exchange falls from 100% at short range to 10% at long range, which is the inverse of the crystal's electronic permittivity, and is half way between at 0.4 Å.", "As the Fermi level rises through the gap, the defect's charge goes from +1 to 0, then −1. (+1/0) lies 0.80 eV above the valence-band top and 0.35 eV below the conduction-band bottom. (0/−1) lies 1.09 eV above the valence-band top and 0.06 eV below the conduction-band bottom.", "Counting from the valence-band top, the study from r²SCAN+rVV10's energies, in HSE06's gap of 1.1 eV, has (+1/0) at 0.68 eV; (0/−1) at 0.90 eV. That puts (+1/0) 0.41 eV and (0/−1) 0.18 eV below HSE06's conduction-band bottom. Not all of that study's levels are settled.", "At a charge of +1, it has 2 Ge at 2.68 Å, where Se had 2 Ge at 2.38 Å. At a charge of 0, with one unpaired electron and 58% of the atoms' spin on four Ge, two As and one Se, it has 2 Ge at 2.71 Å, where Se had 2 Ge at 2.38 Å. At a charge of −1, it has 2 Ge at 2.67 to 2.86 Å, where Se had 2 Ge at 2.38 Å, and one Ge atom has moved 0.7 Å away from the defect's site.", "The level (0/−1) lies so near the conduction-band bottom that the charge −1 may not be stable.", "The remaining notes are on the crystal's structure and ground state.", "The crystal lies 59 meV per atom above another structure of this formula, a measured one (COD 1524563) in space group Pnna.", "At its size, the gap in r²SCAN+rVV10 is typically 20 to 40% too narrow, by our tests, and can be under half the real one."]}, "run_times": {"this_property": ["Our DFT code, r²SCAN DFPT permittivity and Born charges with their ground state (6 atoms, 288 k-points, further k-points of its own for the field's response): 52 s on 16 vCPUs (AMD EPYC).", "Our DFT code, RPA@r²SCAN dielectric matrix at one q-point with its ground state (6 atoms, 4 k-points, 1,341 empty bands, 150 eV screening cutoff): 24 s on 16 vCPUs (AMD EPYC).", "Our DFT code, DD-RSH-CAM single point (6 atoms, 108 k-points): 51 s on 16 vCPUs (AMD EPYC).", "Our DFT code, DD-RSH-CAM's screened stand-in single point with band energies (6 atoms, 108 k-points, bands at 6 k-points): 1.9 min on 16 vCPUs (AMD EPYC).", "Our DFT code, r²SCAN single point, 2 runs (6 atoms): 5 s (60 k-points) and 12 s (288 k-points) on 4 vCPUs (AMD EPYC).", "Our DFT code, r²SCAN single point with band energies (6 atoms, 162 k-points, bands at 235 k-points): 8 s on 16 vCPUs (AMD EPYC).", "Our DFT code, r²SCAN single point with band energies, 3 runs (6 atoms): from 8 s (162 k-points, bands at 15 k-points) to 12 s (162 k-points, bands at 50 k-points) on 4 vCPUs (AMD EPYC), summing to 30 s.", "Our DFT code, HSE06 single point with band energies (6 atoms, 108 k-points, bands at 6 k-points): 99 s on 16 vCPUs (AMD EPYC).", "Our DFT code, r²SCAN DFPT Γ-point phonons, permittivity and Born charges with their ground state (6 atoms, 288 k-points, further k-points of its own for the field's response): 87 s on 16 vCPUs (AMD EPYC).", "pydefect, finite-size charge corrections, 9 runs: 2 to 3 s each on 4 vCPUs (AMD EPYC), summing to 24 s.", "Our DFT code, DD-RSH-CAM single point of the perfect supercell for the step to the valence-band top (48 atoms, 1 k-point): 31 s on 16 vCPUs (Intel Xeon).", "Our DFT code, DD-RSH-CAM single point with band edges for the step to the valence-band top (6 atoms, 140 k-points): 22 s on 16 vCPUs (Intel Xeon).", "Its runs, timed or not, include those on the perfect crystal, and the semilocal search for the defect's structures."]}}